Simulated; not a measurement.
{"material": "amorphous SiO₂/largely crystalline HfO₂ with an oxide layer of 75% Li and 25% Ta", "family": "dipole layers between amorphous silica and largely crystalline hafnia", "design": {"dopant": "Ta", "codopant": "Li", "share": 75}, "added_cations_1e14_per_cm2": {"Li": 5.44, "Ta": 1.81}, "method": "Learned potentials made this structure. NEP89 quenched the two films, and PET-MAD relaxed them, and then, with every mass set to 25 u, melted the middle of the stack at 5000 K, held it at 3200 K for 4.5 ps, cooled it to 1400 K in 9 ps and then to 100 K, and relaxed it. r²SCAN at 500 eV (PAW, Γ point, dipole correction) then relaxed it for up to 12 steps, towards 0.12 eV/Å. Atoms tagged 0 stayed where the potentials put them, and those tagged 2 moved as one body. The undoped stacks' and crystalline oxides' values were calculated beforehand in the DFT code, with the same PAW files. A threshold shift is the vacuum step of a blank, which is the same stack with a layer of HfO₂, less this stack's.", "check_against_measurements": "This method missed its check: for six elements, differences between mean shifts were 0.32 V off, where 0.25 was allowed and predicting no change gives 0.44. That supports a large change's direction, and not its size. The other quantities are unchecked. No measured shift was compared for Li.", "limits": "There is no silicon channel, gate metal or fixed charge, and the layer was put at the interface by hand. The potentials have no explicit long-range electrostatics. PET-MAD's energies favour large dipoles more than r²SCAN's do, so it probably exaggerates differences between layers. The slab's free faces can set its gap. The melt's height is fixed by an assumed volume for each oxide, which the added thickness mostly repeats.", "note": "This is one small glass. Its step scatters from glass to glass by 0.6 to 1.2 V, depending on the layer, so only the mean of many is a prediction. A state's shares are as the DFT code divides it among the atoms, and another division would give other shares.", "zero_of_the_shifts": "The blank only adds HfO₂ to HfO₂, which should shift nothing, yet its vacuum step lies 0.26 ± 0.05 V from that of the stack with no layer, for an unknown cause. So the zero of these shifts is unsure by about that much, and those from the blank were mostly more negative than the measured ones.", "threshold_shift_of_all_cells_V": {"mean": -0.899, "standard_error": 0.077, "cells": 127, "mean_from_the_stack_with_no_layer": -0.644}, "r2SCAN": {"vacuum_step_hafnia_less_silica_eV": -0.564, "slab_gap_eV": 4.091, "highest_filled_state_shares": {"O": 0.95, "Si": 0.0, "Hf": 0.05, "Li": 0.0, "Ta": 0.0}, "lowest_empty_state_shares": {"O": 0.33, "Si": 0.01, "Hf": 0.09, "Li": 0.0, "Ta": 0.56}, "threshold_shift_V": -0.818, "largest_force_left_eV_per_angstrom": 0.112, "dopants": {"Li": {"effective_coordination_number": 3.19, "oxygen_bond_angstrom": 1.948, "share_of_its_oxygens_on_Si": 0.47, "share_of_its_oxygens_on_Hf": 0.73}, "Ta": {"effective_coordination_number": 5.19, "oxygen_bond_angstrom": 1.958, "share_of_its_oxygens_on_Si": 0.11, "share_of_its_oxygens_on_Hf": 0.78}}, "Si_O_Si_bridges": 44, "oxygens_on_one_Si": 8, "O_O_bonds": 0}, "structure_from_the_learned_potentials": {"cell_angstrom": [10.5, 10.5, 28.0], "elements": "O O O O O O O O Si O Si O O O Si O Si O O Si O Si O O Si Si Si O O O Si O O O Si O Si O O O Si O O O O O O O O Si Si Si Si O Si O O O O Si O O Si O Si O Si O O O Si Si Hf O O Hf Hf O O O O Hf O O O O O Hf O Hf O O O O Hf O O Hf O Hf O Hf O O O O O O Hf O O O O Hf Hf Hf O Hf O O Hf O O O Hf O Hf O O O Hf Hf O O Hf O Hf O O O Hf O Hf O Li O Li O O O O Ta Li O Ta Li O O Li Li", "tags": "0010101011011011001010000001111001010101011010001010001011110011101010112121222212122121111211212112121222112222121121221121221221221121111212111111111111111111", "positions_angstrom": [[5.346, 7.885, 5.504], [6.791, 5.822, 5.905], [5.74, 0.316, 10.006], [0.037, 2.566, 6.72], [6.67, 8.081, 9.678], [3.437, 4.273, 8.139], [7.386, 8.602, 12.21], [1.665, 0.792, 5.752], [3.141, 8.923, 10.982], [7.474, 2.154, 10.275], [1.586, 2.216, 6.514], [7.209, 4.765, 9.869], [0.844, 5.898, 11.365], [2.336, 8.826, 7.25], [7.278, 0.696, 9.546], [1.787, 3.577, 10.002], [7.77, 0.373, 6.353], [4.191, 5.452, 5.88], [4.411, 7.076, 14.632], [1.474, 7.513, 7.727], [4.606, 1.279, 12.251], [8.383, 5.905, 6.174], [7.542, 0.557, 7.948], [5.347, 9.317, 7.7], [9.937, 8.491, 5.964], [5.214, 8.133, 8.815], [2.143, 9.734, 5.889], [9.731, 5.209, 13.805], [6.481, 1.984, 13.869], [3.93, 8.135, 9.79], [7.914, 8.579, 10.694], [5.153, 6.782, 7.9], [8.458, 3.424, 8.039], [1.987, 6.02, 14.077], [2.932, 2.97, 8.954], [3.116, 0.007, 10.505], [5.375, 6.476, 6.303], [0.139, 3.466, 12.053], [8.534, 5.994, 7.799], [1.594, 8.47, 11.291], [9.028, 3.075, 6.541], [8.956, 2.726, 14.211], [9.877, 4.677, 9.753], [8.937, 9.77, 6.054], [3.855, 8.819, 16.66], [9.098, 7.178, 5.427], [3.725, 9.862, 5.448], [1.899, 6.135, 6.947], [9.455, 7.782, 10.64], [8.52, 4.809, 8.91], [5.176, 2.666, 13.067], [2.922, 4.879, 6.708], [5.168, 9.394, 6.072], [10.449, 7.977, 7.418], [9.399, 3.792, 13.056], [0.84, 8.941, 5.185], [8.267, 10.116, 10.228], [0.066, 6.706, 15.608], [5.69, 3.539, 11.777], [0.611, 5.463, 14.699], [6.382, 10.398, 5.639], [2.355, 1.893, 7.9], [0.565, 7.356, 10.656], [4.119, 2.334, 9.813], [7.509, 2.641, 15.008], [8.192, 1.866, 5.845], [4.401, 0.978, 10.62], [2.261, 3.598, 5.916], [1.344, 7.12, 9.255], [8.988, 4.465, 5.69], [0.603, 4.385, 10.769], [7.095, 3.578, 10.975], [4.067, 2.295, 22.39], [9.978, 5.476, 18.119], [2.778, 4.048, 22.76], [5.73, 7.44, 16.21], [1.402, 4.047, 21.29], [0.28, 9.298, 20.993], [8.059, 5.791, 20.799], [8.054, 9.292, 20.799], [6.891, 4.075, 15.386], [4.064, 9.295, 22.39], [10.008, 2.389, 18.138], [5.533, 5.796, 20.992], [5.218, 7.546, 22.811], [7.267, 3.946, 18.735], [2.806, 9.296, 20.807], [5.788, 4.192, 17.205], [1.94, 4.07, 19.147], [2.652, 7.562, 15.317], [9.193, 0.084, 18.125], [8.024, 7.544, 22.751], [6.852, 0.608, 19.151], [5.218, 10.097, 14.604], [1.401, 7.548, 21.292], [9.02, 7.869, 18.105], [2.773, 0.546, 22.762], [2.917, 9.086, 18.613], [1.506, 7.497, 19.228], [4.07, 5.795, 22.388], [1.546, 0.58, 19.182], [6.653, 4.047, 21.285], [4.47, 4.109, 18.876], [10.464, 7.548, 22.815], [5.22, 4.046, 22.812], [2.776, 7.548, 22.763], [7.588, 1.843, 16.435], [4.591, 5.722, 16.917], [9.312, 9.295, 22.383], [2.81, 5.799, 20.806], [0.282, 2.298, 20.994], [5.528, 9.298, 20.995], [7.062, 5.999, 17.061], [9.314, 2.297, 22.383], [4.948, 0.252, 16.583], [3.397, 10.396, 13.712], [5.216, 0.547, 22.814], [3.304, 2.421, 18.713], [8.023, 0.548, 22.748], [10.463, 0.547, 22.812], [0.338, 7.23, 17.578], [6.838, 7.513, 19.253], [8.025, 4.049, 22.76], [4.094, 7.562, 18.992], [6.646, 0.548, 21.282], [8.056, 2.305, 20.8], [7.656, 9.261, 18.643], [0.285, 5.799, 20.999], [10.467, 4.045, 22.814], [1.967, 2.242, 17.22], [1.399, 0.547, 21.29], [9.314, 5.795, 22.386], [1.123, 9.296, 17.338], [2.18, 6.447, 17.029], [6.648, 7.547, 21.282], [3.972, 0.34, 18.423], [3.244, 5.808, 18.679], [4.943, 2.316, 17.137], [2.0, 1.436, 13.463], [2.808, 2.294, 20.808], [8.166, 5.997, 18.689], [5.53, 2.298, 20.994], [8.112, 2.032, 18.449], [7.016, 7.346, 14.779], [5.614, 7.931, 13.308], [4.102, 3.378, 13.968], [8.266, 7.688, 13.536], [2.09, 9.117, 14.325], [6.42, 9.287, 17.053], [1.002, 3.946, 15.233], [3.293, 0.928, 15.536], [0.447, 0.704, 17.627], [0.562, 3.91, 17.911], [8.124, 4.019, 12.128], [1.798, 2.141, 15.158], [3.715, 5.211, 13.986], [0.386, 1.043, 15.695], [4.033, 8.945, 12.315], [6.589, 10.303, 13.289], [7.907, 5.76, 15.32]]}, "structure_after_r2SCAN": {"cell_angstrom": [10.5, 10.5, 28.0], "elements": "O O O O O O O O Si O Si O O O Si O Si O O Si O Si O O Si Si Si O O O Si O O O Si O Si O O O Si O O O O O O O O Si Si Si Si O Si O O O O Si O O Si O Si O Si O O O Si Si Hf O O Hf Hf O O O O Hf O O O O O Hf O Hf O O O O Hf O O Hf O Hf O Hf O O O O O O Hf O O O O Hf Hf Hf O Hf O O Hf O O O Hf O Hf O O O Hf Hf O O Hf O Hf O O O Hf O Hf O Li O Li O O O O Ta Li O Ta Li O O Li Li", "tags": "0010101011011011001010000001111001010101011010001010001011110011101010112121222212122121111211212112121222112222121121221121221221221121111212111111111111111111", "positions_angstrom": [[5.346, 7.885, 5.504], [6.791, 5.822, 5.905], [5.747, 0.328, 9.926], [0.037, 2.566, 6.72], [6.652, 8.076, 9.689], [3.437, 4.273, 8.139], [7.469, 8.544, 12.21], [1.665, 0.792, 5.752], [3.152, 8.868, 10.929], [7.532, 2.124, 10.316], [1.586, 2.216, 6.514], [7.254, 4.729, 9.937], [0.813, 5.891, 11.372], [2.336, 8.826, 7.25], [7.297, 0.691, 9.546], [1.795, 3.612, 9.947], [7.77, 0.373, 6.353], [4.191, 5.452, 5.88], [4.694, 6.751, 14.58], [1.474, 7.513, 7.727], [4.767, 1.146, 12.23], [8.383, 5.905, 6.174], [7.542, 0.557, 7.948], [5.347, 9.317, 7.7], [9.937, 8.491, 5.964], [5.214, 8.133, 8.815], [2.143, 9.734, 5.889], [9.989, 4.94, 13.914], [6.681, 1.695, 13.845], [3.867, 8.113, 9.681], [7.93, 8.551, 10.678], [5.153, 6.782, 7.9], [8.458, 3.424, 8.039], [2.322, 5.707, 13.904], [2.932, 2.97, 8.954], [3.156, -0.032, 10.525], [5.375, 6.476, 6.303], [0.262, 3.377, 11.966], [8.534, 5.994, 7.799], [1.598, 8.46, 11.251], [9.028, 3.075, 6.541], [9.189, 2.418, 14.054], [9.894, 4.681, 9.722], [8.937, 9.77, 6.054], [4.222, 8.496, 16.547], [9.098, 7.178, 5.427], [3.725, 9.862, 5.448], [1.899, 6.135, 6.947], [9.459, 7.758, 10.593], [8.52, 4.809, 8.91], [5.354, 2.439, 13.135], [2.922, 4.879, 6.708], [5.168, 9.394, 6.072], [10.449, 7.977, 7.418], [9.577, 3.622, 13.038], [0.84, 8.941, 5.185], [8.268, 10.091, 10.222], [0.606, 6.514, 15.514], [5.831, 3.458, 11.936], [0.981, 5.188, 14.628], [6.382, 10.398, 5.639], [2.355, 1.893, 7.9], [0.566, 7.34, 10.64], [4.089, 2.331, 9.865], [7.792, 2.347, 14.924], [8.192, 1.866, 5.845], [4.43, 0.95, 10.617], [2.261, 3.598, 5.916], [1.33, 7.076, 9.24], [8.988, 4.465, 5.69], [0.622, 4.39, 10.733], [7.198, 3.541, 11.058], [4.581, 1.941, 22.299], [10.41, 5.129, 17.994], [3.292, 3.694, 22.669], [6.032, 7.086, 16.166], [1.916, 3.693, 21.199], [0.793, 8.943, 20.902], [8.573, 5.436, 20.708], [8.568, 8.938, 20.708], [7.181, 3.789, 15.253], [4.578, 8.941, 22.3], [10.471, 2.039, 18.13], [6.046, 5.442, 20.901], [5.732, 7.191, 22.72], [7.722, 3.601, 18.669], [3.32, 8.941, 20.716], [6.211, 3.83, 17.157], [2.398, 3.727, 19.064], [2.921, 7.254, 15.24], [9.617, -0.253, 17.942], [8.538, 7.19, 22.66], [7.332, 0.261, 19.073], [5.525, 9.709, 14.464], [1.915, 7.194, 21.201], [9.455, 7.525, 17.998], [3.287, 0.191, 22.671], [3.366, 8.747, 18.517], [1.989, 7.14, 19.14], [4.583, 5.441, 22.297], [2.032, 0.253, 19.073], [7.167, 3.692, 21.194], [4.93, 3.748, 18.816], [10.978, 7.194, 22.724], [5.734, 3.692, 22.722], [3.29, 7.194, 22.672], [7.97, 1.586, 16.352], [4.984, 5.314, 16.822], [9.826, 8.941, 22.292], [3.323, 5.445, 20.716], [0.796, 1.943, 20.903], [6.042, 8.943, 20.904], [7.449, 5.651, 16.985], [9.828, 1.942, 22.292], [5.342, -0.098, 16.468], [3.647, 10.096, 13.678], [5.729, 0.192, 22.724], [3.756, 2.056, 18.623], [8.536, 0.194, 22.657], [10.976, 0.192, 22.721], [0.776, 6.891, 17.533], [7.305, 7.172, 19.163], [8.539, 3.694, 22.67], [4.572, 7.214, 18.819], [7.159, 0.193, 21.192], [8.57, 1.95, 20.709], [8.087, 8.918, 18.523], [0.799, 5.444, 20.908], [10.981, 3.69, 22.723], [2.412, 1.954, 17.138], [1.913, 0.193, 21.199], [9.828, 5.44, 22.295], [1.565, 8.953, 17.261], [2.609, 6.087, 16.95], [7.162, 7.193, 21.191], [4.442, -0.018, 18.327], [3.693, 5.448, 18.584], [5.358, 1.962, 17.044], [2.301, 1.157, 13.414], [3.321, 1.939, 20.717], [8.597, 5.649, 18.582], [6.044, 1.943, 20.903], [8.578, 1.693, 18.386], [7.3, 7.053, 14.726], [5.816, 7.832, 13.349], [4.266, 3.056, 14.113], [8.433, 7.636, 13.495], [2.345, 8.84, 14.298], [6.808, 8.942, 16.966], [1.374, 3.693, 15.193], [3.695, 0.632, 15.463], [0.888, 0.378, 17.516], [1.016, 3.564, 17.818], [8.277, 3.98, 12.172], [2.263, 1.933, 15.087], [4.076, 4.965, 13.972], [0.83, 0.802, 15.636], [4.132, 8.753, 12.181], [6.839, 10.153, 13.198], [8.188, 5.459, 15.182]]}, "run_times": ["melt and quench of 2 cells with the learned potential PET-MAD, 64 runs (160 atoms): 2,686 to 5,239 s each on 4 vCPUs (AMD EPYC, Intel Xeon).", "r²SCAN relaxation, 127 runs (160 atoms): 99 to 911 s each on 16 vCPUs (AMD EPYC, Intel Xeon).", "HSE06 single point, 3 runs (160 atoms): 622 to 738 s each on 16 vCPUs (Intel Xeon)."]}